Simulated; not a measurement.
{"formula": "SrMgPdSn2", "space_group": "P4/nmm", "property": "optical response and colour of a metal", "method": {"name": "r²SCAN", "program": "dft", "known_error": "In our tests on 21 metals, its reflectance near 633 nm missed the measured one by 4 percentage points in the median, but by 19 to 28 in copper, TiN and AuAl₂, and in an earlier test by 38 in VN."}, "notes": ["The spectrum is that of independent particles, without local fields or spin–orbit coupling. The free electrons' damping isn't calculated, but taken as 0.1 eV. The transitions between bands are smeared by 0.1 eV, and their lifetimes, which would smooth peaks and dips, are left out.", "A reflectance is a flat surface's at normal incidence, and the colour is that of its mirror reflection in daylight. They and ε are means over polarisations. The film is free-standing and has that mean ε, and the sunlight is AM1.5G. The sphere is far smaller than the wavelength, and a value for a range is a mean over photon energy. The dip is the lowest clear local minimum from 390 to 750 nm, and its place is only rough.", "The lowest plasmon is taken as the first energy at which ε₁ rises through zero with an ε₂ under 2, or under 5 if that zero is sharp. The strongest peak of energy loss can lie far higher. Over 8 eV ε₁ often grazes zero, so the plasmon can be many eV wide, and another zero could have counted. Its energy hasn't been tested against measurement."], "values": {"unscreened_plasma_energy_of_free_electrons_eV": 4.34, "least_unscreened_plasma_energy_over_polarisations_eV": 3.42, "polarisation_of_plasmon_and_onset": "across c", "lowest_plasmon_eV": 11.76, "interband_onset_eV": null, "reflectance_percent": {"450 nm": 44, "550 nm": 46, "633 nm": 40, "650 nm": 39}, "permittivity_at_633_nm": {"ε1": 1.7, "ε2": 11}, "dip_in_reflectance": {"wavelength_nm": 410, "reflectance_percent": 38}, "interband_ε2": {"0.5 eV": 60, "0.75 eV": 37, "1 eV": 26, "1.25 eV": 18, "1.5 eV": 15, "2 eV": 11, "3 eV": 9.5, "5 eV": 5.5}, "colour_CIELAB": {"L*": 73, "a*": -4, "b*": 2, "C*": 4}, "sunlight_absorbed_by_an_opaque_piece_percent": 42, "daylight_through_a_10_nm_film_percent": 35, "width_of_hyperbolic_range_eV": 0.0, "absorption_of_a_small_sphere_in_water_um2_per_um3": {"400 to 700 nm": 22, "700 to 1350 nm": 8.3}, "mean_interband_ε2_from_800_to_2500_nm": 29}, "structure": {"origin_choice": 2, "cell": {"a": 4.652, "c": 11.728}, "sites": [["Sr", "2c", 0.25, 0.25, 0.2649], ["Mg", "2a", 0.75, 0.25, 0], ["Pd", "2c", 0.25, 0.25, 0.6194], ["Sn", "2b", 0.75, 0.25, 0.5], ["Sn", "2c", 0.25, 0.25, 0.8466]], "relaxed_in": "r²SCAN", "starting_structure": "a calculated one from the Open Quantum Materials Database"}, "ground_state": {"method": "r²SCAN", "program": "dft", "energy_above_hull_meV_per_atom": 8, "magnetic_order": "none"}, "notes_on_the_results": {"notes": ["The free electrons' plasma energy is 4.34 eV (4.7 across c and 3.4 along c). The plasmon is given for light polarised across c, where the crystal conducts best. That polarisation's ε₁ first rises through zero at 1.84 eV, but with an ε₂ of 9.3 that is too damped to count as a plasmon. The lowest zero that is sharp, or has little loss, is the plasmon at 11.76 eV.", "Up to 8 eV, the mean ε₂ of the transitions between bands has local peaks of 13 at 2.2 eV and 12 at 3.4 eV. For light polarised across c, the ε₂ of the transitions between bands is already over 1 at 0.3 eV, the lowest energy that is looked at, so no onset is given. A clear window, in which it stays under 1 just above the plasmon, is looked for only where the plasmon lies under 5 eV.", "At 633 nm, by axis, ε is 1.3 + 12i across c and 2.7 + 7.6i along c. Depending on the polarisation, it reflects 43% across c and 32% along c, a contrast of 11 points.", "Between 0.5 and 5 eV, a small sphere of it in water absorbs with its most prominent peak at 1.83 eV, where its cross-section for each volume is 24 μm² per μm³ and ε is −3.7 + 5.7i for the polarisation that absorbs most. By 5 eV that cross-section has risen further, to 98. The sphere's plasmon needs ε₁ near −3.5 and a small ε₂.", "From 2.33 eV to 2.99 eV, ε₁ is negative for one polarisation and positive for another, and that is the widest of several such stretches. But to count as hyperbolic it has to be larger in size than ε₂ in both, and no such range is 0.05 eV wide. Within that stretch it comes nearest at 2.92 eV, where ε is 2.3 + 10i across c and −1.5 + 6.6i along c."]}, "run_times": {"this_property": ["r²SCAN single point with independent-particle optics (10 atoms, 256 k-points, 128-point k-mesh for the optics, 159 bands, k·p interpolation between the k-points): 1.9 min on 4 vCPUs (AMD EPYC)."]}}